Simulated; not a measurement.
{"title": "NH₃(g) → NH₂* + H*, at two bonded surface atoms (bare In and bare N) on InN(10-10)", "sort": "dissociative adsorption", "process": "epitaxy on InN from the vapour, or its doping, pretreatment or contamination", "equation": "NH₃(g) → NH₂* + H*", "surface": "InN(10-10): the unreconstructed m-plane. It is clean. The site is two bonded surface atoms (In and N), which are bare. In the equation, * marks a group on the surface.", "molecules": ["ammonia"], "series": [{"series": "dissociative adsorption, as the crystal changes (reaction: NH₃(g) → NH₂* + H*; face: (10-10); cover of the other sites: none; site: two bonded surface atoms)", "what_changes": "the crystal", "here": "InN, at two bonded surface atoms (bare In and bare N)"}, {"series": "dissociative adsorption, as the reaction changes (crystal: InN; face: (10-10); cover of the other sites: none; at two bonded surface atoms (bare In and bare N))", "what_changes": "the reaction", "here": "NH₃(g) → NH₂* + H*"}, {"series": "dissociative adsorption, as the face changes (reaction: NH₃(g) → NH₂* + H*; crystal: InN; cover of the other sites: none)", "what_changes": "the face", "here": "(10-10), at two bonded surface atoms (bare In and bare N)"}, {"series": "dissociative adsorption, as the site changes (reaction: NH₃(g) → NH₂* + H*; crystal: InN; face: (10-10); cover of the other sites: none)", "what_changes": "the site", "here": "at two bonded surface atoms (bare In and bare N)"}], "method": {"slab": "The slab has 6 atomic layers, and was built at the bulk's r²SCAN+rVV10 lattice constants. Its lowest two layers are held, as is the underside's ending of H. The top's reconstruction and cover were chosen, and weren't tested against others. For this record DFT relaxed all but the 48 held atoms of the slab's 112 (In₄₈N₄₈H₁₆), in a periodic cell of 14.15 by 11.41 Å at 90° (1.61 nm²) that is 25 Å high.", "dft": "Plane-wave PAW DFT in our DFT code, with a cutoff of 510 eV (around which the plane waves fade out), a 2×2 mesh of k-points shifted from Γ by 0.5 and 0.5 of a step, Gaussian smearing of 0.02 eV and a dipole correction. Each gas is one molecule in a box, at the same cutoff. Structures were converged on r²SCAN+rVV10's own forces, to 0.03 eV/Å unless a doubt says otherwise, by our optimiser, in which a learned potential only chooses the next point. Each energy is then a single point with a search for lower electronic states, magnetic ones included. The values in HSE06-D3(BJ), rev-vdW-DF2 and RPBE are such single points on r²SCAN+rVV10's structures, and not those methods' own minima or saddles. RPBE has no dispersion term, so can put a state that dispersion binds, as it does a large adsorbed molecule, far too high.", "search": "Paths were searched with the potential PET-MAD (PET-MAD-S 1.6, learned from r²SCAN without spin), with D3(BJ) added. From 2 choices of reacting atoms it relaxed 104 poses with the bonds half made, tried to climb from 16 of them to saddles, and drove the bonds from 10 other starts, and found 22 paths, repeats included. The choices were of these sorts: NH₂ goes to the In atom and H to the N atom; NH₂ goes to the N atom and H to the In atom. 2 of the lowest paths were then tried in DFT. The record gives one that runs downhill from the gas if there is one, and otherwise the lowest, preferring those without side reactions. Each saddle has a negative curvature in DFT, and was followed down on both sides. A lower path, or another reaction altogether, may exist. Any barrier between the gas and the path's start wasn't searched for in DFT.", "zero_point_terms": "They are harmonic, from the vibrations of 10 atoms at and around the reacting bonds, with all the others held. Each is for r²SCAN+rVV10's own states, and needn't suit a method whose value is between others.", "warnings": "The optimiser's points go through the program's interface for dynamics, which can warn of a trajectory's energy whenever the search jumps to an unrelated structure. A real change of electronic state at a given structure shows against its single point, and is then listed as a doubt."}, "known_errors": ["This sort of step missed our check against measurements. Against 3 measured activation energies of hydrides' and HCl's sticking on Si(001) and Ge(001), with zero-point terms added and the lowest of our mechanisms for each, r²SCAN+rVV10 was off by 0.33 eV on average (98% of their mean size), and too low in each. On the same structures the error was 0.26 eV (77%) in HSE06-D3(BJ), 0.21 eV (62%) in rev-vdW-DF2, 0.19 eV (57%) in RPBE. An apparent activation energy of sticking is only a rough measure of the saddle's energy from the gas.", "In 94 random steps of this kind, a second search with two to four times the tries found a path more than 0.1 eV lower, or one with no barrier, in 6, where barriers averaged 1.0 eV. Six slower ones hadn't ended, and neither search can find a mechanism that wasn't among its routes.", "On our structures, mostly of non-metals, VASP's single points repeated 133 of r²SCAN+rVV10's barriers to 0.008 eV on average (1% of their mean size), and 159 reaction energies to 0.012 eV (1%). A finer k-mesh moved such values by under 0.01 eV on average (under 1%), and by 0.17 eV at most.", "Energies are electronic ones, extrapolated to no smearing, with no zero-point, thermal or entropy terms and no spin–orbit coupling. They hold for this slab and coverage, and the slab's size wasn't varied for this case."], "reacting_bonds": {"site_and_mechanism": "NH₂ goes to the In atom and H to the N atom", "bonds_to_form": ["N113–In2", "H114–N6"], "bonds_to_break": ["N113–H114"]}, "outcome": "One saddle was found on the path.", "values": [{"quantity": "barrier", "definition": "The energy of the saddle less that of the path's start.", "eV": {"r²SCAN+rVV10": 0.77, "HSE06-D3(BJ)": 0.75, "rev-vdW-DF2": 0.76, "RPBE": 0.73}, "agreement": "The slab's 3 methods with dispersion span 0.02 eV, or 3% of r²SCAN+rVV10's value.", "zero_point_term_to_add_eV": {"r²SCAN+rVV10": -0.14}}, {"quantity": "saddle's energy from the gas", "definition": "The energy of the saddle less that of the reactants apart. It's negative where the saddle lies below the gas's level.", "eV": {"r²SCAN+rVV10": -0.7, "HSE06-D3(BJ)": -0.71, "rev-vdW-DF2": -0.57, "RPBE": -0.16}, "agreement": "The slab's 3 methods with dispersion agree on the sign, and span 0.14 eV, or 20% of r²SCAN+rVV10's value. RPBE, without dispersion, has the same sign as r²SCAN+rVV10.", "zero_point_term_to_add_eV": {"r²SCAN+rVV10": -0.04}}, {"quantity": "reverse barrier", "definition": "The energy of the saddle less that of the path's end.", "eV": {"r²SCAN+rVV10": 1.6, "HSE06-D3(BJ)": 1.55, "rev-vdW-DF2": 1.51, "RPBE": 1.51}, "agreement": "The slab's 3 methods with dispersion span 0.09 eV, or 6% of r²SCAN+rVV10's value.", "zero_point_term_to_add_eV": {"r²SCAN+rVV10": -0.12}}, {"quantity": "adsorption energy", "definition": "The energy of the path's start less that of the reactants apart. It's negative where the gas binds, before it reacts. Only places near the reacting sites were searched.", "eV": {"r²SCAN+rVV10": -1.47, "HSE06-D3(BJ)": -1.46, "rev-vdW-DF2": -1.33, "RPBE": -0.9}, "agreement": "The slab's 3 methods with dispersion agree on the sign, and span 0.14 eV, or 10% of r²SCAN+rVV10's value. RPBE, without dispersion, has the same sign as r²SCAN+rVV10.", "zero_point_term_to_add_eV": {"r²SCAN+rVV10": 0.1}}, {"quantity": "reaction energy", "definition": "The energy of the path's end less that of the reactants apart. It's negative where the step releases energy. The product is the minimum in which this path ends, and may not be the lowest.", "eV": {"r²SCAN+rVV10": -2.31, "HSE06-D3(BJ)": -2.25, "rev-vdW-DF2": -2.08, "RPBE": -1.67}, "agreement": "The slab's 3 methods with dispersion agree on the sign, and span 0.23 eV, or 10% of r²SCAN+rVV10's value. RPBE, without dispersion, has the same sign as r²SCAN+rVV10.", "zero_point_term_to_add_eV": {"r²SCAN+rVV10": 0.09}}], "rate_constants": {"about": "log₁₀ of rates in s⁻¹ over one saddle at one site, by harmonic transition-state theory. Each takes its method's energies, and r²SCAN+rVV10's quantum vibrations of the atoms that the zero-point terms cover, with those under 50 cm⁻¹ raised to that. The spread is that of the methods with dispersion. It isn't the whole error, since tunnelling, other paths, anharmonic motion and the other atoms' entropy are left out. None is given where a barrier is too low for the theory, or from a molecule that the method binds by under 3kT. They haven't been checked against measurements, and aren't rates of growth or etching.", "tables": [{"of": "From the path's start over the saddle. The molecule can desorb instead, so this doesn't rank gases by how readily they react.", "rates": [{"celsius": 400, "log10_per_second": {"r²SCAN+rVV10": 8.2, "HSE06-D3(BJ)": 8.3, "rev-vdW-DF2": 8.2, "RPBE": 8.5}, "spread_in_decades": 0.1}, {"celsius": 550, "log10_per_second": {"r²SCAN+rVV10": 9.1, "HSE06-D3(BJ)": 9.2, "rev-vdW-DF2": 9.2, "RPBE": 9.3}, "spread_in_decades": 0.1}, {"celsius": 700, "log10_per_second": {"r²SCAN+rVV10": 9.8, "HSE06-D3(BJ)": 9.9, "rev-vdW-DF2": 9.8, "RPBE": 10.0}, "spread_in_decades": 0.1}]}, {"of": "Backwards from the path's end over the saddle.", "rates": [{"celsius": 400, "log10_per_second": {"r²SCAN+rVV10": 2.3, "HSE06-D3(BJ)": 2.7, "rev-vdW-DF2": 3.0, "RPBE": 3.0}, "spread_in_decades": 0.7}, {"celsius": 550, "log10_per_second": {"r²SCAN+rVV10": 4.4, "HSE06-D3(BJ)": 4.7, "rev-vdW-DF2": 4.9, "RPBE": 4.9}, "spread_in_decades": 0.5}, {"celsius": 700, "log10_per_second": {"r²SCAN+rVV10": 5.8, "HSE06-D3(BJ)": 6.1, "rev-vdW-DF2": 6.3, "RPBE": 6.3}, "spread_in_decades": 0.5}]}]}, "states": {"about": "All of these are r²SCAN+rVV10's, unless a key names another method. An atom's number is its place in the cell, and a bonded neighbour is any atom within about 1.3 times the sum of the covalent radii, which at a saddle can be a mere contact. Energies count from the surface before the step, with any arriving gas far away. An imaginary wavenumber is from DFT's curvature along a direction that the optimiser's model gave, so its size is a lower limit. Stiff vibrations are the harmonic ones above 1300 cm⁻¹, of the atoms around the reacting bonds alone. A slab's gap and edges are those of the whole thin slab at its k-points, surface states and underside included, so they aren't the material's own. Those points omit Γ, so they can overstate even the slab's gap, and serve only to compare states. Where a molecule has no bound empty level, its LUMO is a state of its box. The dipole is the whole cell's, and is positive where its positive end is on top.", "in_order": [{"state": "the surface before the step", "is": "a minimum", "bonded_neighbours_Å": {"In2": "N6 2.04, N23 2.12, N22 2.12", "N6": "In2 2.04, In27 2.10, In26 2.11"}, "bader_charges_e": {"In2": 1.42, "N6": -1.45}, "gap_eV": {"r²SCAN+rVV10": 1.18, "HSE06-D3(BJ)": 1.8}, "band_edges_from_the_vacuum_eV": {"r²SCAN+rVV10": {"highest_filled": -5.43, "lowest_empty": -4.24}, "HSE06-D3(BJ)": {"highest_filled": -5.75, "lowest_empty": -3.95}}, "dipole_e_Å": 0.51}, {"state": "the arriving gas", "is": "a molecule of NH₃", "lengths_Å": {"N113–H114": 1.01}, "stiff_vibrations_per_cm": [1670, 1671, 3473, 3592, 3595], "bonded_neighbours_Å": {"N113": "H114 1.01, H115 1.01, H116 1.01", "H114": "N113 1.01"}, "bader_charges_e": {"N113": -1.05, "H114": 0.35}, "homo_lumo_gap_eV": {"r²SCAN+rVV10": 6.23, "HSE06-D3(BJ)": 6.76}}, {"state": "the path's start", "is": "a minimum", "energy_eV": -1.47, "lengths_Å": {"N113–In2": 2.28, "H114–N6": 4.15, "N113–H114": 1.01}, "stiff_vibrations_per_cm": [1621, 1667, 2704, 3490, 3568], "bonded_neighbours_Å": {"In2": "N6 2.07, N22 2.16, N23 2.16, N113 2.28", "N6": "In2 2.07, In26 2.10, In27 2.10", "N113": "H114 1.01, H116 1.01, H115 1.06, In2 2.28", "H114": "N113 1.01"}, "bader_charges_e": {"In2": 1.55, "N6": -1.48, "N113": -1.18, "H114": 0.39, "sum over the atoms from the gas": 0.09}, "gap_eV": {"r²SCAN+rVV10": 1.13, "HSE06-D3(BJ)": 1.76}, "dipole_e_Å": 0.95}, {"state": "the saddle", "is": "a saddle", "energy_eV": -0.7, "lengths_Å": {"N113–In2": 2.2, "H114–N6": 1.39, "N113–H114": 1.27}, "angles_deg": {"H114–N113–In2": 73, "N113–H114–N6": 144}, "imaginary_wavenumber_per_cm": 1319, "stiff_vibrations_per_cm": [1496, 1521, 1673, 3480, 3582], "bonded_neighbours_Å": {"In2": "N22 2.13, N23 2.13, N6 2.16, N113 2.20, H114 2.19", "N6": "In27 2.10, In26 2.10, In2 2.16", "N113": "H116 1.01, H115 1.01, H114 1.27, In2 2.20", "H114": "N113 1.27, In2 2.19"}, "bader_charges_e": {"In2": 1.57, "N6": -1.53, "N113": -1.23, "H114": 0.49, "sum over the atoms from the gas": 0.01}, "gap_eV": {"r²SCAN+rVV10": 1.22, "HSE06-D3(BJ)": 1.84}, "dipole_e_Å": 0.78}, {"state": "the path's end", "is": "a minimum", "energy_eV": -2.31, "lengths_Å": {"N113–In2": 2.24, "H114–N6": 1.02, "N113–H114": 3.31}, "stiff_vibrations_per_cm": [1544, 3435, 3440, 3536], "bonded_neighbours_Å": {"In2": "N23 2.13, N22 2.16, N6 2.17, N113 2.24", "N6": "H114 1.02, In26 2.16, In2 2.17, In27 2.18", "N113": "H116 1.02, H115 1.02, In2 2.24, In3 2.32", "H114": "N6 1.02"}, "bader_charges_e": {"In2": 1.59, "N6": -1.41, "N113": -1.24, "H114": 0.33, "sum over the atoms from the gas": -0.17}, "gap_eV": {"r²SCAN+rVV10": 1.12, "HSE06-D3(BJ)": 1.75}, "dipole_e_Å": 0.87, "other_bonds_since_the_reactants": "In3–N113 formed"}]}, "structures": {"about": "Positions in Å of the reacting groups and the atoms that hold them, with the vacuum along +z. The slab is periodic in its plane, so two bonded atoms may be printed a cell apart. The minima and saddles are r²SCAN+rVV10's.", "the path's start": "In2 5.31 2.94 14.74; In3 8.84 3.00 14.52; N6 5.31 5.01 14.86; N22 3.55 2.13 13.78; N23 7.06 2.13 13.78; In26 3.57 5.65 13.89; In27 7.05 5.65 13.89; N113 5.30 1.57 16.57; H114 6.12 1.65 17.17; H115 5.31 0.61 16.12; H116 4.48 1.65 17.16", "the saddle": "In2 5.31 2.85 14.69; In3 8.84 3.00 14.54; N6 5.31 5.01 14.80; N22 3.53 2.11 13.78; N23 7.08 2.11 13.78; In26 3.55 5.66 13.87; In27 7.07 5.66 13.87; N113 5.31 3.48 16.81; H114 5.31 4.53 16.10; H115 6.13 3.33 17.38; H116 4.49 3.34 17.39", "the path's end": "In2 5.47 2.77 14.80; In3 8.68 2.91 14.80; N6 5.32 4.93 14.76; N22 3.61 2.16 13.87; N23 7.09 2.11 13.59; In26 3.51 5.66 13.84; In27 7.15 5.65 13.80; N113 7.03 2.48 16.37; H114 5.35 5.26 15.72; H115 7.04 1.52 16.71; H116 7.02 3.08 17.20"}, "run_times": ["relaxations with the learned potential PET-MAD and D3(BJ) (112 atoms): 45 s on 8 vCPUs (AMD EPYC).", "search for the step's paths with the learned potential PET-MAD and D3(BJ) (116 atoms): 857 s on 16 vCPUs (AMD EPYC).", "r²SCAN+rVV10 relaxation in our DFT code, with the learned potential PET-MAD choosing the steps, 3 runs (112 to 116 atoms): 50 to 303 s each on 16 vCPUs (AMD EPYC, Intel Xeon).", "r²SCAN+rVV10 single point in our DFT code, with a search for lower electronic states, 6 runs (112 to 116 atoms): 121 to 301 s each on 16 vCPUs (AMD EPYC, Intel Xeon, Intel Xeon 6975P-C).", "r²SCAN+rVV10 relaxation of a molecule in our DFT code, with the learned potential PET-MAD choosing the steps (4 atoms): 12 s on 8 vCPUs (AMD EPYC).", "r²SCAN+rVV10 single point of a molecule in our DFT code, with a search for lower electronic states (4 atoms): 13 s on 8 vCPUs (AMD EPYC).", "r²SCAN+rVV10 search for saddles and their ends in our DFT code, with the learned potential PET-MAD choosing the steps (116 atoms): 3,043 s on 16 vCPUs (Intel Xeon).", "rev-vdW-DF2 single point of a molecule in our DFT code, with a search for lower electronic states (4 atoms): 10 s on 8 vCPUs (AMD EPYC).", "RPBE single point of a molecule in our DFT code, with a search for lower electronic states (4 atoms): 6 s on 8 vCPUs (AMD EPYC).", "HSE06-D3(BJ) single point of a molecule in our DFT code, with a search for lower electronic states (4 atoms): 11 s on 8 vCPUs (AMD EPYC).", "rev-vdW-DF2 single point in our DFT code, with a search for lower electronic states (112 atoms): 107 s on 16 vCPUs (AMD EPYC).", "RPBE single point in our DFT code, with a search for lower electronic states (112 atoms): 62 s on 16 vCPUs (AMD EPYC).", "HSE06-D3(BJ) single point in our DFT code, with a search for lower electronic states (112 atoms): 29 s on one H200.", "rev-vdW-DF2 single points on 3 structures in our DFT code, with a search for lower electronic states (116 atoms): 580 s on 16 vCPUs (Intel Xeon 6975P-C).", "RPBE single points on 3 structures in our DFT code, with a search for lower electronic states (116 atoms): 564 s on 16 vCPUs (Intel Xeon).", "HSE06-D3(BJ) single points on 3 structures in our DFT code, with a search for lower electronic states (116 atoms): 97 s on one H100.", "r²SCAN+rVV10 force constants by finite differences in our DFT code, 4 runs (112 to 116 atoms): 475 to 2,093 s each on 16 vCPUs (AMD EPYC, Intel Xeon).", "r²SCAN+rVV10 force constants by finite differences in our DFT code (4 atoms): 40 s on 8 vCPUs (AMD EPYC)."]}